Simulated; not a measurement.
{"material": "amorphous SiO₂/largely crystalline HfO₂ with an oxide layer of 75% Lu and 25% Dy", "family": "dipole layers between amorphous silica and largely crystalline hafnia", "design": {"dopant": "Dy", "codopant": "Lu", "share": 75}, "added_cations_1e14_per_cm2": {"Dy": 1.81, "Lu": 5.44}, "method": "Learned potentials made this structure. NEP89 quenched the two films, and PET-MAD relaxed them, and then, with every mass set to 25 u, melted the middle of the stack at 5000 K, held it at 3200 K for 4.5 ps, cooled it to 1400 K in 9 ps and then to 100 K, and relaxed it. r²SCAN in our DFT code at 500 eV (PAW, Γ point, dipole correction) then relaxed it for up to 12 steps, towards 0.12 eV/Å. Atoms tagged 0 stayed where the potentials put them, and those tagged 2 moved as one body. The undoped stacks' and crystalline oxides' values were calculated beforehand in our DFT code, with the same PAW files. A threshold shift is the vacuum step of a blank, which is the same stack with a layer of HfO₂, less this stack's. The learned potential is poor for open 4f shells, so it melted Y in place of Dy, and only the DFT relaxation tells the two apart. There Dy is trivalent, with its 4f electrons held in the core, so their levels are left out of the gap.", "check_against_measurements": "This method missed its check: for six elements, differences between mean shifts were 0.32 V off, where 0.25 was allowed and predicting no change gives 0.44. That supports a large change's direction, and not its size. The other quantities are unchecked. Measured with Dy alone, in other stacks: about −0.25 V from a 1 nm cap, of which an unknown share reached the interface (Van Elshocht et al., Journal of Vacuum Science and Technology B 27, 209, 2009). No measured shift was compared for Lu.", "limits": "There is no silicon channel, gate metal or fixed charge, and the layer was put at the interface by hand. The potentials have no explicit long-range electrostatics. PET-MAD's energies favour large dipoles more than r²SCAN's do, so it probably exaggerates differences between layers. The slab's free faces can set its gap. The melt's height is fixed by an assumed volume for each oxide, which the added thickness mostly repeats.", "note": "This is one small glass. Its step scatters from glass to glass by 0.6 to 1.2 V, depending on the layer, so only the mean of many is a prediction. A state's shares are as our DFT code divides it among the atoms, and another division would give other shares.", "caution": "Some of these results are doubtful; see the notes after them.", "zero_of_the_shifts": "The blank only adds HfO₂ to HfO₂, which should shift nothing, yet its vacuum step lies 0.26 ± 0.05 V from that of the stack with no layer, for an unknown cause. So the zero of these shifts is unsure by about that much, and those from the blank were mostly more negative than the measured ones.", "threshold_shift_of_all_cells_V": {"mean": -0.384, "standard_error": 0.072, "cells": 127, "mean_from_the_stack_with_no_layer": -0.117}, "r2SCAN": {"vacuum_step_hafnia_less_silica_eV": -0.304, "slab_gap_eV": 3.288, "highest_filled_state_shares": {"Si": 0.0, "O": 0.89, "Hf": 0.02, "Lu": 0.07, "Dy": 0.01}, "lowest_empty_state_shares": {"Si": 0.4, "O": 0.58, "Hf": 0.0, "Lu": 0.02, "Dy": 0.0}, "threshold_shift_V": -0.547, "largest_force_left_eV_per_angstrom": 0.098, "dopants": {"Dy": {"effective_coordination_number": 5.59, "oxygen_bond_angstrom": 2.25, "share_of_its_oxygens_on_Si": 0.17, "share_of_its_oxygens_on_Hf": 0.83}, "Lu": {"effective_coordination_number": 4.8, "oxygen_bond_angstrom": 2.173, "share_of_its_oxygens_on_Si": 0.46, "share_of_its_oxygens_on_Hf": 0.54}}, "Si_O_Si_bridges": 41, "oxygens_on_one_Si": 13, "O_O_bonds": 0}, "structure_from_the_learned_potentials": {"cell_angstrom": [10.5, 10.5, 29.0], "elements": "Si O Si O O O O O O Si O O O O Si Si O Si O Si O O O O Si O Si Si O O Si O O Si Si Si O O O Si O Si O O O Si Si Si Si O O O O O O O O O O O Si Si O O Si O O Si O O O O O O O Hf Hf O O Hf O O O Hf O O Hf O Hf O O Hf O Hf O O Hf Hf O O Hf O O Hf O O O O Hf Hf Hf O O O O O Hf O Hf O O O O O O O O Hf Hf O O O Hf Hf Hf O O O O O O Hf Hf O Lu O O O O O Dy O O Lu O Dy O O O Lu Lu Lu O Lu", "tags": "00010100001101010001111001111001111101100101001000011001000111011110001111212111112121212121211111221211212122221112212222211211122122121222122211111111111111111111", "positions_angstrom": [[9.522, 5.212, 6.353], [1.116, 10.161, 7.564], [8.882, 2.516, 6.347], [2.04, 9.669, 11.923], [2.77, 6.05, 5.521], [8.24, 3.114, 12.24], [8.828, 3.955, 5.57], [6.67, 3.954, 8.919], [2.35, 8.626, 5.639], [1.227, 9.735, 5.974], [1.339, 1.225, 16.547], [9.745, 5.37, 12.501], [7.623, 1.512, 6.08], [4.463, 8.311, 9.962], [9.323, 7.994, 6.293], [3.382, 4.418, 9.098], [2.025, 3.406, 5.258], [4.542, 7.228, 8.804], [2.175, 1.933, 7.309], [2.95, 0.246, 11.084], [8.477, 1.071, 10.488], [0.775, 1.83, 9.451], [2.518, 1.786, 11.432], [5.944, 7.46, 7.985], [6.15, 8.318, 6.605], [4.502, 10.418, 11.396], [6.886, 8.338, 16.21], [10.242, 8.019, 9.335], [2.704, 0.148, 9.46], [8.635, 5.38, 7.721], [1.447, 2.0, 5.852], [6.756, 9.581, 10.233], [6.186, 2.208, 10.844], [2.526, 0.914, 15.422], [9.421, 4.07, 11.655], [1.443, 2.733, 10.66], [1.71, 0.561, 5.131], [4.26, 3.094, 9.35], [5.729, 8.11, 12.222], [3.375, 7.465, 6.089], [9.518, 6.581, 5.511], [7.538, 1.781, 11.634], [7.717, 8.217, 6.185], [4.239, 5.757, 9.456], [3.365, 7.484, 7.715], [2.111, 4.739, 6.235], [1.825, 9.19, 13.497], [8.258, 4.146, 8.696], [6.875, 0.624, 7.246], [3.033, 4.495, 7.53], [9.944, 7.774, 7.799], [7.322, 0.748, 12.823], [0.282, 3.172, 11.653], [5.924, 9.937, 6.698], [8.842, 2.826, 7.944], [9.369, 9.167, 9.973], [4.935, 7.755, 5.634], [0.576, 4.932, 6.733], [10.242, 9.147, 5.605], [0.68, 7.193, 10.232], [8.127, 10.21, 9.706], [5.792, 2.668, 9.358], [5.98, 1.523, 8.238], [0.546, 8.169, 13.619], [5.41, 9.099, 11.038], [8.999, 4.406, 10.102], [1.598, 10.477, 14.419], [1.67, 0.915, 8.462], [10.326, 1.927, 5.975], [8.086, 10.448, 8.091], [2.092, 4.129, 10.057], [3.115, 8.377, 14.051], [1.347, 4.288, 16.228], [8.774, 4.262, 16.621], [1.38, 4.753, 23.864], [1.351, 0.179, 18.42], [8.385, 6.198, 22.334], [6.404, 2.24, 15.294], [8.383, 1.219, 20.19], [10.127, 7.879, 19.679], [1.376, 6.547, 19.974], [1.296, 1.515, 20.128], [6.628, 2.362, 21.858], [9.942, 2.579, 19.826], [1.373, 2.309, 23.802], [10.257, 9.29, 17.75], [3.129, 3.605, 23.441], [9.378, 1.918, 15.179], [6.63, 3.612, 23.445], [2.801, 4.305, 18.844], [4.883, 10.003, 23.861], [3.267, 2.616, 19.819], [10.127, 7.605, 21.843], [3.086, 7.948, 19.728], [6.664, 1.226, 18.146], [1.236, 9.17, 19.956], [10.372, 2.939, 16.572], [7.715, 1.019, 14.745], [6.633, 10.332, 22.048], [8.386, 10.01, 23.859], [6.618, 2.534, 19.666], [3.133, 5.076, 22.049], [4.887, 8.975, 19.756], [6.574, 7.812, 19.7], [10.13, 10.331, 22.037], [4.969, 3.735, 19.989], [3.128, 2.355, 21.853], [8.468, 6.449, 20.179], [4.883, 0.946, 22.339], [10.133, 8.858, 23.427], [1.381, 0.943, 22.326], [10.122, 2.359, 21.847], [0.049, 4.044, 18.555], [5.46, 7.887, 15.544], [8.31, 3.774, 19.917], [8.381, 2.317, 23.81], [4.883, 6.194, 22.337], [3.383, 6.742, 18.08], [3.134, 8.857, 23.431], [6.643, 7.61, 21.852], [3.137, 7.603, 21.848], [3.135, 10.328, 22.04], [4.877, 4.755, 23.869], [2.694, 5.737, 13.254], [3.707, 10.445, 16.016], [1.382, 7.562, 23.796], [4.911, 1.254, 20.2], [1.48, 5.578, 17.87], [8.351, 5.17, 18.436], [8.393, 7.566, 23.809], [6.632, 5.082, 22.055], [8.348, 8.939, 19.743], [8.381, 0.95, 22.332], [1.382, 6.189, 22.33], [4.82, 5.16, 18.529], [4.876, 2.312, 23.814], [10.014, 6.595, 18.008], [4.888, 7.562, 23.807], [8.382, 4.76, 23.866], [10.132, 5.076, 22.045], [4.836, 6.487, 20.235], [6.638, 8.86, 23.437], [10.128, 3.606, 23.437], [1.384, 10.003, 23.851], [8.332, 10.437, 18.258], [9.955, 1.481, 18.122], [4.463, 4.678, 16.611], [7.691, 9.749, 15.725], [8.042, 7.222, 16.042], [2.833, 9.263, 18.09], [6.524, 4.277, 15.757], [5.264, 5.035, 14.156], [2.998, 2.254, 14.715], [0.967, 6.494, 12.358], [3.083, 1.363, 18.346], [4.817, 0.065, 18.166], [6.57, 8.914, 17.752], [6.587, 3.953, 18.085], [6.61, 6.363, 18.303], [3.254, 4.284, 14.835], [10.096, 7.866, 16.134], [4.66, 6.917, 13.535], [1.517, 7.048, 16.34], [3.341, 8.234, 16.255]]}, "structure_after_r2SCAN": {"cell_angstrom": [10.5, 10.5, 29.0], "elements": "Si O Si O O O O O O Si O O O O Si Si O Si O Si O O O O Si O Si Si O O Si O O Si Si Si O O O Si O Si O O O Si Si Si Si O O O O O O O O O O O Si Si O O Si O O Si O O O O O O O Hf Hf O O Hf O O O Hf O O Hf O Hf O O Hf O Hf O O Hf Hf O O Hf O O Hf O O O O Hf Hf Hf O O O O O Hf O Hf O O O O O O O O Hf Hf O O O Hf Hf Hf O O O O O O Hf Hf O Lu O O O O O Dy O O Lu O Dy O O O Lu Lu Lu O Lu", "tags": "00010100001101010001111001111001111101100101001000011001000111011110001111212111112121212121211111221211212122221112212222211211122122121222122211111111111111111111", "positions_angstrom": [[9.522, 5.212, 6.353], [1.116, 10.161, 7.564], [8.882, 2.516, 6.347], [1.905, 9.865, 11.887], [2.77, 6.05, 5.521], [8.204, 3.184, 12.197], [8.828, 3.955, 5.57], [6.67, 3.954, 8.919], [2.35, 8.626, 5.639], [1.227, 9.735, 5.974], [0.962, 1.729, 16.47], [9.69, 5.459, 12.458], [7.623, 1.512, 6.08], [4.469, 8.324, 9.953], [9.323, 7.994, 6.293], [3.372, 4.43, 9.096], [2.025, 3.406, 5.258], [4.542, 7.228, 8.804], [2.175, 1.933, 7.309], [2.923, 0.341, 11.066], [8.47, 1.102, 10.494], [0.765, 1.833, 9.444], [2.534, 1.888, 11.389], [5.944, 7.46, 7.985], [6.15, 8.318, 6.605], [4.455, 10.463, 11.382], [6.575, 8.948, 16.274], [10.228, 8.058, 9.328], [2.726, 0.183, 9.442], [8.635, 5.38, 7.721], [1.447, 2.0, 5.852], [6.723, 9.642, 10.216], [6.16, 2.217, 10.822], [2.152, 1.424, 15.358], [9.408, 4.132, 11.64], [1.41, 2.784, 10.636], [1.71, 0.561, 5.131], [4.244, 3.103, 9.324], [5.7, 8.24, 12.251], [3.375, 7.465, 6.089], [9.518, 6.581, 5.511], [7.515, 1.832, 11.614], [7.717, 8.217, 6.185], [4.241, 5.761, 9.447], [3.365, 7.484, 7.715], [2.111, 4.739, 6.235], [1.577, 9.57, 13.487], [8.258, 4.146, 8.696], [6.875, 0.624, 7.246], [3.033, 4.495, 7.53], [9.944, 7.774, 7.799], [7.251, 0.87, 12.846], [0.249, 3.209, 11.637], [5.924, 9.937, 6.698], [8.842, 2.826, 7.944], [9.33, 9.178, 9.971], [4.935, 7.755, 5.634], [0.576, 4.932, 6.733], [10.242, 9.147, 5.605], [0.668, 7.258, 10.239], [8.111, 10.244, 9.712], [5.774, 2.68, 9.342], [5.98, 1.523, 8.238], [0.28, 8.584, 13.574], [5.382, 9.165, 11.021], [9.013, 4.437, 10.078], [1.316, 10.92, 14.317], [1.67, 0.915, 8.462], [10.326, 1.927, 5.975], [8.086, 10.448, 8.091], [2.055, 4.161, 10.008], [2.869, 8.824, 14.11], [1.03, 4.915, 16.237], [8.427, 4.867, 16.642], [0.986, 5.532, 23.854], [0.986, 0.866, 18.43], [7.992, 6.977, 22.324], [6.102, 2.656, 15.18], [8.001, 1.956, 20.172], [9.751, 8.608, 19.676], [1.0, 7.28, 19.963], [0.924, 2.243, 20.128], [6.235, 3.141, 21.848], [9.572, 3.304, 19.812], [0.98, 3.089, 23.792], [9.872, 9.965, 17.813], [2.735, 4.384, 23.43], [9.071, 2.548, 15.164], [6.236, 4.391, 23.435], [2.427, 5.02, 18.87], [4.49, 10.783, 23.851], [2.885, 3.319, 19.803], [9.733, 8.384, 21.833], [2.717, 8.654, 19.723], [6.283, 1.944, 18.127], [0.863, 9.9, 19.979], [10.026, 3.586, 16.563], [7.501, 1.51, 14.704], [6.24, 11.111, 22.038], [7.992, 10.789, 23.849], [6.246, 3.253, 19.66], [2.74, 5.855, 22.039], [4.502, 9.715, 19.742], [6.179, 8.545, 19.707], [9.736, 11.11, 22.027], [4.597, 4.452, 19.981], [2.734, 3.134, 21.843], [8.102, 7.177, 20.163], [4.49, 1.726, 22.329], [9.74, 9.638, 23.417], [0.987, 1.723, 22.316], [9.728, 3.138, 21.837], [-0.279, 4.738, 18.552], [5.18, 8.486, 15.566], [7.948, 4.504, 19.886], [7.988, 3.096, 23.8], [4.49, 6.974, 22.327], [3.045, 7.418, 18.067], [2.741, 9.636, 23.421], [6.25, 8.389, 21.842], [2.743, 8.383, 21.838], [2.742, 11.107, 22.03], [4.484, 5.535, 23.859], [2.488, 6.193, 13.319], [3.364, 11.032, 15.997], [0.989, 8.341, 23.786], [4.522, 1.982, 20.174], [1.11, 6.252, 17.883], [7.973, 5.908, 18.422], [7.999, 8.345, 23.799], [6.239, 5.862, 22.045], [7.954, 9.663, 19.756], [7.987, 1.73, 22.322], [0.989, 6.969, 22.32], [4.457, 5.853, 18.53], [4.482, 3.092, 23.804], [9.656, 7.278, 18.016], [4.495, 8.342, 23.797], [7.989, 5.54, 23.856], [9.738, 5.856, 22.035], [4.435, 7.231, 20.233], [6.245, 9.639, 23.427], [9.735, 4.385, 23.426], [0.99, 10.783, 23.841], [7.956, 11.147, 18.276], [9.615, 2.172, 18.111], [4.115, 5.2, 16.662], [7.48, 10.312, 15.784], [7.717, 7.812, 16.176], [2.453, 9.942, 18.09], [6.198, 4.653, 15.83], [5.007, 5.486, 14.247], [2.602, 2.766, 14.635], [0.752, 6.825, 12.434], [2.684, 2.079, 18.307], [4.428, 0.777, 18.146], [6.184, 9.613, 17.75], [6.235, 4.66, 18.097], [6.22, 7.073, 18.34], [2.936, 4.772, 14.913], [9.735, 8.559, 16.186], [4.458, 7.364, 13.647], [1.152, 7.735, 16.369], [3.035, 8.841, 16.297]]}, "notes_on_the_results": {"known_limit": "Where our DFT code holds a lanthanide's 4f shell in the core, it uses pslibrary's PAW files with an added f projector. That projector was set by agreement with VASP, so a repeat in VASP isn't wholly independent. "}, "run_times": ["melt and quench of 2 cells with the learned potential PET-MAD, 64 runs (164 atoms): 2,667 to 5,602 s each on 4 vCPUs (AMD EPYC, Intel Xeon).", "r²SCAN relaxation in our DFT code, 127 runs (164 atoms): 112 to 2,844 s each on 16 vCPUs (AMD EPYC, Intel Xeon).", "HSE06 single point in our DFT code, 4 runs (164 atoms): 563 to 2,771 s each on 16 vCPUs (AMD EPYC, Intel Xeon)."]}